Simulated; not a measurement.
{"material": "amorphous SiO₂/largely crystalline HfO₂ with an oxide layer of Bi, at 10.9×10¹⁴ cations/cm²", "family": "thinner and thicker dipole layers between amorphous silica and largely crystalline hafnia", "design": {"dopant": "Bi", "codopant": null, "share": 50, "cations": 12}, "added_cations_1e14_per_cm2": {"Bi": 10.88}, "method": "Learned potentials made this structure. NEP89 quenched the two films, and PET-MAD relaxed them, and then, with every mass set to 25 u, melted the middle of the stack at 5000 K, held it at 3200 K for 4.5 ps, cooled it to 1400 K in 9 ps and then to 100 K, and relaxed it. r²SCAN at 500 eV (PAW, Γ point, dipole correction) then relaxed it for up to 12 steps, towards 0.12 eV/Å. Atoms tagged 0 stayed where the potentials put them, and those tagged 2 moved as one body. The undoped stacks' and crystalline oxides' values were calculated beforehand in the DFT code, with the same PAW files. A threshold shift is the vacuum step of a blank, which is the same stack with a layer of HfO₂, less this stack's. The blank's layer has as many cations as this one. What HSE06 adds to the blank is taken from a blank with eight. No cell was tested for whether bonds still join the silica to the hafnia.", "check_against_measurements": "At this dose the method failed its check. With La, Al and Y, mean shifts from the blank were 0.37 V off, where predicting no shift gives 0.29, though the three came out in the measured order. From the stack with no layer, which wasn't the check's zero, they were 0.20 V off. The measured values were interpolated or scaled from other doses, and the other elements and quantities are unchecked at this one. No measured shift was compared for Bi.", "limits": "There is no silicon channel, gate metal or fixed charge, and the layer was put at the interface by hand. The potentials have no explicit long-range electrostatics. PET-MAD's energies favour large dipoles more than r²SCAN's do, so it probably exaggerates differences between layers. The slab's free faces can set its gap. The melt's height is fixed by an assumed volume for each oxide, which the added thickness mostly repeats.", "note": "This is one small glass. Its step scatters from glass to glass by 0.6 to 1.2 V, depending on the layer, so only the mean of many is a prediction. A state's shares are as the DFT code divides it among the atoms, and another division would give other shares.", "zero_of_the_shifts": "The blank only adds HfO₂ to HfO₂, which should shift nothing, yet its vacuum step lies 0.41 ± 0.05 V from that of the stack with no layer, for an unknown cause. So the zero of these shifts is unsure by about that much, and those from the blank were mostly more negative than the measured ones.", "threshold_shift_of_all_cells_V": {"mean": -0.987, "standard_error": 0.062, "cells": 127, "mean_from_the_stack_with_no_layer": -0.577}, "r2SCAN": {"vacuum_step_hafnia_less_silica_eV": -0.743, "slab_gap_eV": 3.152, "highest_filled_state_shares": {"Si": 0.0, "O": 0.77, "Hf": 0.02, "Bi": 0.21}, "lowest_empty_state_shares": {"Si": 0.01, "O": 0.47, "Hf": 0.04, "Bi": 0.48}, "threshold_shift_V": -0.71, "largest_force_left_eV_per_angstrom": 0.098, "dopants": {"Bi": {"effective_coordination_number": 3.92, "oxygen_bond_angstrom": 2.208, "share_of_its_oxygens_on_Si": 0.29, "share_of_its_oxygens_on_Hf": 0.52}}, "Si_O_Si_bridges": 44, "oxygens_on_one_Si": 8, "O_O_bonds": 0}, "structure_from_the_learned_potentials": {"cell_angstrom": [10.5, 10.5, 31.0], "elements": "Si O O O O Si O Si O O O O O O O O Si O O O O Si Si O Si Si Si Si O O O O O O O O O Si O O O Si Si O O O Si O Si Si Si Si O O Si O O O O O O O Si Si O O Si Si O Si O O O O O O O Hf O O O O O O Hf Hf Hf Hf Hf Hf Hf O O Hf Hf Hf Hf Hf Hf Hf Hf Hf Hf O O O O O Hf O O O Hf O O Hf O O O O O O O O O O O O O Hf O O Hf O O O O O Hf O O O O O O O O O Bi Bi O Bi Bi O O O O Bi O Bi O O Bi O Bi O Bi Bi Bi O O O Bi O", "tags": "000001100110010111111111100010001000000110111110011101001001010011111110221112121112121112222121111112212212211121221112221222122211222211122112111111111111111111111111111111", "positions_angstrom": [[9.438, 1.567, 7.253], [3.667, 6.087, 7.413], [10.252, 8.343, 5.633], [7.912, 2.169, 7.406], [0.241, 3.894, 8.534], [2.361, 8.086, 13.154], [5.153, 0.422, 21.226], [0.986, 3.529, 7.161], [6.335, 0.138, 7.168], [6.326, 5.537, 11.387], [5.156, 0.153, 11.178], [3.45, 8.221, 8.936], [4.907, 9.695, 5.276], [1.692, 2.131, 10.41], [9.073, 8.654, 8.132], [2.368, 1.729, 13.018], [2.374, 5.558, 11.206], [7.729, 0.309, 10.68], [1.201, 5.91, 10.138], [4.129, 2.782, 11.283], [3.345, 9.198, 12.515], [6.267, 6.937, 10.592], [8.866, 0.297, 11.854], [0.025, 6.054, 19.998], [10.4, 5.113, 9.593], [6.342, 1.71, 7.523], [2.511, 9.424, 8.346], [1.383, 8.343, 5.836], [9.289, 6.666, 12.608], [2.467, 2.821, 7.283], [5.47, 8.047, 7.216], [5.261, 2.635, 6.707], [8.188, 4.161, 12.963], [9.355, 0.16, 6.473], [1.267, 4.969, 6.487], [10.402, 2.577, 6.397], [9.43, 6.233, 8.873], [3.481, 10.419, 5.688], [10.253, 1.352, 8.647], [1.716, 10.237, 9.468], [5.643, 6.511, 9.13], [2.72, 5.62, 6.166], [7.444, 2.733, 12.964], [9.718, 4.56, 10.972], [5.982, 1.699, 9.135], [5.287, 8.006, 11.259], [2.577, 2.635, 11.704], [7.583, 8.795, 5.887], [6.082, 9.27, 6.352], [6.322, 1.122, 10.63], [4.915, 9.324, 12.102], [9.055, 7.703, 9.423], [2.229, 6.995, 5.402], [10.293, 0.565, 11.164], [9.071, 9.065, 6.544], [2.196, 9.582, 5.117], [8.488, 1.441, 12.97], [1.453, 8.596, 7.442], [3.56, 4.339, 5.5], [7.65, 7.674, 10.215], [3.37, 10.364, 7.328], [10.105, 8.192, 10.561], [4.518, 7.212, 8.225], [3.714, 2.834, 6.186], [8.902, 9.35, 12.586], [0.104, 4.668, 13.659], [9.898, 8.124, 12.179], [9.494, 5.021, 12.539], [0.792, 8.436, 12.93], [0.724, 0.956, 9.9], [6.658, 2.488, 11.512], [3.457, 1.497, 5.257], [0.239, 9.808, 23.856], [3.743, 2.034, 24.064], [2.41, 9.155, 17.541], [9.018, 3.459, 22.172], [3.655, 2.936, 20.311], [7.242, 0.562, 25.445], [8.01, 4.617, 16.682], [7.238, 9.808, 23.858], [1.927, 3.364, 22.227], [5.439, 5.891, 21.796], [7.295, 6.097, 20.006], [5.49, 6.969, 25.876], [7.257, 4.92, 21.748], [3.741, 0.561, 25.443], [8.954, 2.359, 20.381], [7.054, 9.798, 21.688], [8.965, 7.406, 20.192], [1.99, 8.4, 24.341], [8.99, 3.153, 24.36], [8.988, 4.527, 25.83], [1.991, 1.712, 25.88], [3.837, 7.813, 16.428], [5.49, 8.399, 24.34], [0.393, 9.747, 21.707], [1.762, 2.096, 20.539], [5.671, 2.209, 20.432], [5.508, 7.116, 20.029], [3.757, 4.645, 21.626], [3.725, 9.572, 21.763], [7.239, 5.819, 25.455], [3.739, 5.819, 25.454], [5.503, 8.565, 22.258], [8.989, 6.968, 25.876], [5.488, 9.773, 25.807], [8.961, 8.916, 22.081], [1.988, 4.527, 25.829], [5.491, 3.151, 24.361], [7.23, 3.541, 20.265], [0.286, 3.503, 20.174], [1.967, 8.537, 22.248], [0.24, 5.818, 25.453], [5.492, 3.35, 22.19], [3.738, 4.559, 23.875], [0.241, 0.562, 25.444], [0.803, 4.165, 16.652], [3.871, 8.427, 20.146], [8.923, 7.321, 18.167], [0.239, 4.56, 23.874], [5.49, 4.527, 25.829], [7.24, 4.561, 23.874], [10.37, 1.023, 20.93], [0.24, 2.037, 24.065], [8.993, 9.772, 25.808], [1.989, 6.968, 25.874], [7.651, 9.042, 16.006], [3.74, 7.282, 24.059], [0.239, 7.282, 24.057], [8.99, 8.398, 24.341], [4.668, 9.717, 16.152], [8.957, 2.505, 18.366], [1.992, 3.151, 24.36], [8.991, 1.711, 25.882], [7.24, 7.282, 24.058], [7.242, 2.037, 24.066], [2.87, 4.613, 15.116], [0.167, 8.717, 20.042], [0.233, 4.903, 21.721], [5.493, 1.711, 25.883], [1.991, 9.774, 25.809], [5.24, 4.182, 16.33], [8.977, 6.064, 21.941], [3.735, 9.807, 23.856], [3.972, 5.658, 19.763], [5.883, 9.327, 13.377], [5.588, 2.184, 18.42], [2.076, 5.832, 21.585], [7.284, 7.112, 16.799], [6.406, 10.35, 15.076], [6.458, 2.747, 14.224], [4.899, 4.894, 14.332], [1.447, 2.139, 14.928], [7.117, 8.608, 20.137], [3.198, 1.989, 16.266], [5.391, 7.446, 17.962], [2.074, 4.169, 11.97], [3.289, 4.148, 17.343], [7.516, 1.024, 20.786], [9.679, 4.556, 18.05], [2.242, 0.428, 21.495], [2.55, 6.64, 12.415], [6.938, 2.826, 16.729], [2.666, 6.354, 17.278], [5.24, 4.143, 10.109], [1.707, 1.208, 18.663], [0.497, 10.15, 17.652], [3.744, 0.516, 17.734], [1.072, 5.785, 15.223], [3.684, 5.492, 10.323], [2.604, 7.847, 14.735], [0.767, 0.329, 15.729], [2.104, 7.043, 19.637], [5.076, 6.757, 15.263]]}, "structure_after_r2SCAN": {"cell_angstrom": [10.5, 10.5, 31.0], "elements": "Si O O O O Si O Si O O O O O O O O Si O O O O Si Si O Si Si Si Si O O O O O O O O O Si O O O Si Si O O O Si O Si Si Si Si O O Si O O O O O O O Si Si O O Si Si O Si O O O O O O O Hf O O O O O O Hf Hf Hf Hf Hf Hf Hf O O Hf Hf Hf Hf Hf Hf Hf Hf Hf Hf O O O O O Hf O O O Hf O O Hf O O O O O O O O O O O O O Hf O O Hf O O O O O Hf O O O O O O O O O Bi Bi O Bi Bi O O O O Bi O Bi O O Bi O Bi O Bi Bi Bi O O O Bi O", "tags": "000001100110010111111111100010001000000110111110011101001001010011111110221112121112121112222121111112212212211121221112221222122211222211122112111111111111111111111111111111", "positions_angstrom": [[9.438, 1.567, 7.253], [3.667, 6.087, 7.413], [10.252, 8.343, 5.633], [7.912, 2.169, 7.406], [0.241, 3.894, 8.534], [2.353, 8.054, 13.047], [4.898, 0.349, 20.975], [0.986, 3.529, 7.161], [6.335, 0.138, 7.168], [6.275, 5.563, 11.388], [5.082, 0.166, 11.087], [3.45, 8.221, 8.936], [4.907, 9.695, 5.276], [1.651, 2.157, 10.371], [9.073, 8.654, 8.132], [2.518, 1.708, 12.892], [2.426, 5.538, 11.118], [7.677, 0.297, 10.674], [1.17, 5.889, 10.158], [4.161, 2.736, 11.019], [3.336, 9.212, 12.501], [6.259, 6.967, 10.6], [8.836, 0.283, 11.824], [-0.226, 5.981, 19.765], [10.383, 5.1, 9.582], [6.342, 1.71, 7.523], [2.511, 9.424, 8.346], [1.383, 8.343, 5.836], [9.241, 6.654, 12.498], [2.467, 2.821, 7.283], [5.47, 8.047, 7.216], [5.261, 2.635, 6.707], [8.169, 4.155, 12.933], [9.355, 0.16, 6.473], [1.267, 4.969, 6.487], [10.402, 2.577, 6.397], [9.43, 6.233, 8.873], [3.481, 10.419, 5.688], [10.253, 1.352, 8.647], [1.721, 10.24, 9.468], [5.664, 6.541, 9.125], [2.72, 5.62, 6.166], [7.438, 2.723, 12.914], [9.655, 4.512, 10.912], [5.979, 1.713, 9.115], [5.28, 8.04, 11.245], [2.657, 2.62, 11.58], [7.583, 8.795, 5.887], [6.082, 9.27, 6.352], [6.278, 1.133, 10.613], [4.893, 9.372, 12.067], [9.045, 7.699, 9.409], [2.229, 6.995, 5.402], [10.267, 0.552, 11.142], [9.071, 9.065, 6.544], [2.196, 9.582, 5.117], [8.484, 1.44, 12.931], [1.453, 8.596, 7.442], [3.56, 4.339, 5.5], [7.651, 7.677, 10.215], [3.37, 10.364, 7.328], [10.103, 8.219, 10.508], [4.518, 7.212, 8.225], [3.714, 2.834, 6.186], [8.892, 9.336, 12.557], [0.14, 4.695, 13.509], [9.869, 8.11, 12.115], [9.464, 5.014, 12.47], [0.79, 8.373, 12.809], [0.714, 0.949, 9.895], [6.648, 2.497, 11.476], [3.457, 1.497, 5.257], [-0.049, 9.72, 23.56], [3.455, 1.947, 23.768], [2.22, 9.113, 17.236], [8.729, 3.373, 21.872], [3.387, 2.874, 20.028], [6.954, 0.474, 25.148], [8.062, 4.508, 16.2], [6.95, 9.72, 23.561], [1.645, 3.272, 21.942], [5.162, 5.797, 21.572], [6.992, 6.031, 19.755], [5.202, 6.881, 25.579], [6.985, 4.825, 21.46], [3.453, 0.473, 25.147], [8.685, 2.278, 20.072], [6.784, 9.732, 21.398], [8.7, 7.321, 19.926], [1.702, 8.312, 24.044], [8.703, 3.065, 24.064], [8.701, 4.439, 25.533], [1.704, 1.624, 25.584], [3.7, 7.842, 16.335], [5.203, 8.311, 24.044], [0.105, 9.687, 21.415], [1.487, 2.033, 20.24], [5.416, 2.124, 20.16], [5.246, 7.096, 19.886], [3.479, 4.556, 21.362], [3.441, 9.525, 21.473], [6.952, 5.731, 25.158], [3.452, 5.731, 25.158], [5.227, 8.456, 21.926], [8.702, 6.88, 25.579], [5.201, 9.685, 25.511], [8.679, 8.841, 21.813], [1.7, 4.439, 25.533], [5.203, 3.063, 24.065], [6.956, 3.465, 19.939], [0.02, 3.44, 19.892], [1.685, 8.467, 21.942], [-0.048, 5.73, 25.157], [5.224, 3.261, 21.901], [3.45, 4.471, 23.579], [-0.047, 0.474, 25.147], [0.772, 4.107, 16.525], [3.592, 8.403, 19.852], [8.712, 7.134, 17.937], [-0.049, 4.472, 23.578], [5.202, 4.439, 25.532], [6.953, 4.473, 23.578], [10.102, 0.976, 20.673], [-0.047, 1.949, 23.768], [8.705, 9.684, 25.512], [1.701, 6.88, 25.577], [7.596, 8.662, 15.756], [3.452, 7.195, 23.762], [-0.049, 7.194, 23.76], [8.703, 8.31, 24.044], [4.641, 9.702, 16.045], [8.778, 2.419, 18.07], [1.704, 3.063, 24.064], [8.703, 1.623, 25.586], [6.952, 7.194, 23.761], [6.954, 1.949, 23.77], [2.77, 4.664, 14.962], [-0.154, 8.679, 19.757], [-0.042, 4.817, 21.457], [5.205, 1.624, 25.586], [1.703, 9.686, 25.512], [5.171, 4.302, 16.16], [8.692, 5.98, 21.674], [3.448, 9.719, 23.559], [3.69, 5.617, 19.542], [5.91, 9.479, 13.286], [5.28, 2.045, 18.154], [1.805, 5.749, 21.365], [7.039, 6.841, 16.648], [6.486, 10.215, 15.101], [6.423, 2.696, 14.147], [4.741, 5.018, 14.155], [1.419, 2.178, 14.68], [6.867, 8.556, 19.847], [3.122, 2.017, 16.048], [5.15, 7.374, 17.802], [2.222, 4.159, 11.927], [3.185, 4.155, 17.18], [7.249, 0.946, 20.483], [9.556, 4.459, 17.787], [1.964, 0.351, 21.171], [2.669, 6.65, 12.276], [6.786, 2.854, 16.405], [2.5, 6.328, 17.074], [5.305, 4.179, 10.002], [1.464, 1.187, 18.368], [0.346, 10.135, 17.306], [3.614, 0.558, 17.516], [0.975, 5.836, 15.168], [3.66, 5.438, 10.127], [2.481, 7.77, 14.624], [0.675, 0.369, 15.416], [1.84, 6.989, 19.427], [4.95, 6.864, 15.05]]}, "run_times": ["melt and quench of 2 cells with the learned potential PET-MAD, 64 runs (174 atoms): 2,103 to 5,799 s each on 4 vCPUs (AMD EPYC, Intel Xeon).", "r²SCAN relaxation, 127 runs (174 atoms): 125 to 728 s each on 16 vCPUs (AMD EPYC, Intel Xeon).", "HSE06 single point, 4 runs (174 atoms): 515 to 901 s each on 16 vCPUs (AMD EPYC)."]}